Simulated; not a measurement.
{"title": "On NiF₂(110), one Ni atom takes 2 C₂H₅ in exchange for the surface's halide", "sort": "ligand exchange", "process": "A model of a step in thermal atomic layer etching. Materials and reagents are varied systematically, so this pair needn't be a known or workable etch.", "surface": "NiF₂(110). The reacting atom is one of the top Ni atoms, chosen for its low coordination. It starts with 5 F as neighbours, of which no F is terminal.", "notation": "Each energy is that of its equation's right side less the left, so it's negative where energy is released. What isn't in square brackets is a gas.", "series": [{"series": "On fluorides and fluorinated surfaces, a metal atom takes 2 C₂H₅ in exchange for the surface's halide", "what_changes": "the surface", "here": "NiF₂(110)"}, {"series": "On the (110) face of a rutile difluoride, a metal atom takes 2 C₂H₅ in exchange for the surface's halide", "what_changes": "the compound", "here": "NiF₂"}, {"series": "On NiF₂(110), one Ni atom takes 2 of an anionic ligand in exchange for the surface's halide", "what_changes": "the ligand", "here": "C₂H₅"}, {"series": "On NiF₂(110), one Ni atom takes one C₂H₅ after another", "what_changes": "their number", "here": 2}, {"series": "On fluorides and fluorinated surfaces, a metal atom takes as many C₂H₅ as its valence", "what_changes": "the surface", "here": "NiF₂(110)"}], "method": {"slab": "The slab was cut from the crystal, at r²SCAN+rVV10's lattice, as a stoichiometric and nonpolar one whose ending the learned potential PET-MAD chose. Both its sides were relaxed in r²SCAN+rVV10 before its lowest atoms were held. Its ions start in high spin, in an antiferromagnetic order. The searches for lower electronic states keep that order, and no Hubbard U is used. For this record DFT relaxed all but the 30 held atoms of the slab's 108 (Ni₃₆F₇₂), in a periodic cell of 11.26 by 11.26 Å at 109° (1.20 nm²) that is 30 Å high.", "dft": "Plane-wave PAW DFT in our DFT code, with a cutoff of 570 eV (around which the plane waves fade out), the Γ point alone, Gaussian smearing of 0.02 eV and a dipole correction. Each gas is one molecule in a box, at the same cutoff. Structures were converged on r²SCAN+rVV10's own forces, to 0.03 eV/Å unless a doubt says otherwise, by our optimiser, in which a learned potential only chooses the next point. Each energy is then a single point with a search for lower electronic states, magnetic ones included. The values in HSE06-D3(BJ), rev-vdW-DF2, RPBE and ωB97M-V are such single points on r²SCAN+rVV10's structures, and not those methods' own minima or saddles. RPBE has no dispersion term, so can put a state that dispersion binds, as it does a large adsorbed molecule, far too high.", "search": "Each changed surface was searched with the potential PET-MAD-S 1.6, learned from r²SCAN without spin, with D3(BJ) added, in 288 to 576 relaxations from random starts, short hot dynamics, ligands placed anew and hops of anions. That potential was shown Mg in place of Ni, and Zn for the reacting atom, and in a second search Ni itself there, for low spin. The lowest forms were then annealed and ranked again by a second learned potential, for further starts. Only forms in which every ligand is whole and bonded to the reacting atom, and no other metal atom has moved by over 1.6 Å, were counted. Those counts include a deeper search, from new starts and with more moves of anions, for the surface with 2 C₂H₅ on its Ni atom and 2 F fewer and the surface without its Ni atom and 2 F. The vacancy was also searched without the limit on moves. More starts were then made from these states' forms and their relatives' (with other ligands, or more or fewer, on this slab or a like one), and most were first relaxed and ranked with a second learned potential. Such a start led DFT to the given form of [the surface without its Ni atom and 2 F]. This record's counts and times leave out that ranking, and the starts that weren't kept. Molecules' shapes and spins were searched with the learned potential OrbMol-v2. DFT relaxed the lowest one or few of each, and its own lowest is given. A lower form may exist.", "crystal": "The bulk crystal is NiF₂ in the space group P4_2/mnm, relaxed in r²SCAN+rVV10, with a 5×5×7 mesh of k-points. It starts as an antiferromagnet, and its largest moment in μB ends at 1.8 in HSE06-D3(BJ), 1.6 in RPBE, 1.6 in rev-vdW-DF2, 1.7 in r²SCAN+rVV10 and 1.8 in ωB97M-V."}, "known_errors": ["This sort missed our check against the temperatures at which chlorosilanes and TiCl₄ begin to etch fluoride powders, which tests only an order. Over 17 cases, the energy of an atom's whole removal from one flat face in r²SCAN+rVV10 put 28 of 38 like pairs (74%) in the measured order, where the mark was 75% and chance gives 50%. Those cases rest on seven slabs, and no other ligand or sort of surface was tested.", "A search with twice the effort and another seed led DFT to a form of one of the changed surfaces over 0.1 eV lower in 11 of 46 repeated cases (by up to 1.33 eV). Those repeats were made without any deeper search. On halides, slabs with 1.5 to 2.1 times the atoms changed 12 cases' energies by 0.076 eV on average (2.1% of their mean size), and by at most 0.22. VASP, on the same structures and where it found the same total moments, changed 26 cases' energies by 0.035 eV on average (1.3% of their mean size), and by at most 0.18. A finer k-mesh changed 24 cases' energies by 0.007 eV on average (0.2% of their mean size), and by at most 0.08.", "With two or more ligands on the atom, one search alone can miss a far lower form. ", "Molecules and crystals passed our check of the changes between like cases, against measured or tabulated enthalpies, which include the vibrations that these energies lack. r²SCAN+rVV10's mean errors, with their shares of the enthalpies' mean size, were 0.17 eV (5%) for 19 sublimations of halides, 0.10 eV (9%) for 13 gaseous dimers and adducts, 0.31 eV (33%) for 9 gas reactions that each exchange two to four F for Cl (half of it from InF₃ alone) and 0.33 eV (35%) for 4 reactions that form gaseous acetylacetonates. In the first two groups its values mostly lie above the enthalpies. On r²SCAN+rVV10's structures the four shares were 4, 8, 50 and 52% in HSE06-D3(BJ); 11, 10, 39 and 46% in rev-vdW-DF2; 43, 42, 41 and 53% in RPBE; 4, 5, 35 and 24% in ωB97M-V.", "Energies are electronic ones, extrapolated to no smearing, with no zero-point, thermal or entropy terms and no spin–orbit coupling. They hold for this slab and coverage, and the slab's size wasn't varied for this case.", "These are differences between minima. No barrier was calculated, nor any decomposition of the ligands, and each gas is the one written molecule, though some would condense or form larger ones."], "doubts": ["Some of these results are doubtful; see the notes after them."], "values": [{"quantity": "energy to take up the last ligand from its acid", "definition": "[the surface with 1 C₂H₅ on its Ni atom and 1 F fewer] + C₂H₆ → [the surface with 2 C₂H₅ on its Ni atom and 2 F fewer] + HF", "eV": {"r²SCAN+rVV10": 2.47, "HSE06-D3(BJ)": 2.84, "rev-vdW-DF2": 1.66, "RPBE": 2.37}, "agreement": "The 3 methods with dispersion agree on the sign, and span 1.18 eV, or 48% of r²SCAN+rVV10's value. RPBE, without dispersion, has the same sign as r²SCAN+rVV10."}, {"quantity": "energy for the atom to leave with its ligands", "definition": "[the surface with 2 C₂H₅ on its Ni atom and 2 F fewer] → [the surface without its Ni atom and 2 F] + Ni(C₂H₅)₂", "eV": {"r²SCAN+rVV10": 2.6, "HSE06-D3(BJ)": 1.9, "rev-vdW-DF2": 2.18, "RPBE": 0.01}, "agreement": "The 3 methods with dispersion agree on the sign, and span 0.70 eV, or 27% of r²SCAN+rVV10's value."}, {"quantity": "energy for the atom to leave as its plain halide", "definition": "[the starting surface] → [the surface without its Ni atom and 2 F] + NiF₂", "eV": {"r²SCAN+rVV10": 5.49, "HSE06-D3(BJ)": 5.05, "rev-vdW-DF2": 3.97, "RPBE": 2.62, "ωB97M-V": 5.47}, "agreement": "The 4 methods with dispersion agree on the sign, and span 1.52 eV, or 28% of r²SCAN+rVV10's value. RPBE, without dispersion, has the same sign as r²SCAN+rVV10."}, {"quantity": "energy of the whole removal from this site", "definition": "[the starting surface] + 2 C₂H₆ → [the surface without its Ni atom and 2 F] + Ni(C₂H₅)₂ + 2 HF", "eV": {"r²SCAN+rVV10": 7.33, "HSE06-D3(BJ)": 7.23, "rev-vdW-DF2": 5.22, "RPBE": 4.35, "ωB97M-V": 7.79}, "agreement": "The 4 methods with dispersion agree on the sign, and span 2.57 eV, or 35% of r²SCAN+rVV10's value. RPBE, without dispersion, has the same sign as r²SCAN+rVV10."}, {"quantity": "energy of the vacancy's healing", "definition": "[the surface without its Ni atom and 2 F] → [the surface without its Ni atom and 2 F, with its other metal atoms free to change sites]", "eV": {"HSE06-D3(BJ)": -0.96, "rev-vdW-DF2": -0.67, "RPBE": -0.61, "ωB97M-V": -1.03}}, {"quantity": "energy of the whole removal from the bulk crystal", "definition": "[one Ni atom's share of the bulk crystal] + 2 C₂H₆ → Ni(C₂H₅)₂ + 2 HF", "eV": {"r²SCAN+rVV10": 5.37, "HSE06-D3(BJ)": 5.42, "rev-vdW-DF2": 3.7, "RPBE": 3.26, "ωB97M-V": 5.79}, "agreement": "The 4 methods with dispersion agree on the sign, and span 2.09 eV, or 39% of r²SCAN+rVV10's value. RPBE, without dispersion, has the same sign as r²SCAN+rVV10."}, {"quantity": "energy to take up the last ligand from another reagent", "definition": "[the surface with 1 C₂H₅ on its Ni atom and 1 F fewer] + Zn(C₂H₅)₂ → [the surface with 2 C₂H₅ on its Ni atom and 2 F fewer] + ZnF(C₂H₅)", "eV": {"r²SCAN+rVV10": 1.15, "HSE06-D3(BJ)": 1.62, "rev-vdW-DF2": 0.39, "RPBE": 1.09}, "agreement": "The 3 methods with dispersion agree on the sign, and span 1.23 eV, or 107% of r²SCAN+rVV10's value. RPBE, without dispersion, has the same sign as r²SCAN+rVV10."}, {"quantity": "energy of the whole removal from this site by that reagent", "definition": "[the starting surface] + 2 Zn(C₂H₅)₂ → [the surface without its Ni atom and 2 F] + Ni(C₂H₅)₂ + 2 ZnF(C₂H₅)", "eV": {"r²SCAN+rVV10": 4.7, "HSE06-D3(BJ)": 4.8, "rev-vdW-DF2": 2.69, "RPBE": 1.78, "ωB97M-V": 5.26}, "agreement": "The 4 methods with dispersion agree on the sign, and span 2.57 eV, or 55% of r²SCAN+rVV10's value. RPBE, without dispersion, has the same sign as r²SCAN+rVV10."}], "notes": ["In rev-vdW-DF2 a slab has next to no gap where r²SCAN+rVV10 gives it one, so those values are less sure.", "The energies of leaving and removal are to the vacancy at the atom's own site. Adding the energy of healing gives them once its neighbours have moved.", "HSE06-D3(BJ)'s values are less sure, since the program warned of the surface without its Ni atom and 2 F (dispersion reference change)."], "states": {"about": "All of these are r²SCAN+rVV10's, unless a key names another method. An atom's number is its place in the cell, and a bonded neighbour is any atom within about 1.3 times the sum of the covalent radii. Atoms' moments are Hirshfeld's. A slab's gap and edges are those of the whole thin slab at its k-points, surface states and underside included, so they aren't the material's own. Where a molecule has no bound empty level, its LUMO is a state of its box. The dipole is the whole cell's, and is positive where its positive end is on top. Numbers differ from state to state. Positions are those of the reacting atom, its ligands and their bonded neighbours, or of the atoms around a vacancy, with the vacuum along +z.", "each": [{"state": "the starting surface", "formula": "Ni₃₆F₇₂", "bonded_neighbours_Å": {"Ni36": "F79 1.94, F92 1.97, F89 1.97, F96 1.97, F82 1.97"}, "bonds_that_tie_it_to_the_surface_Å": {"Ni36": [1.94, 1.97, 1.97, 1.97, 1.97]}, "bader_charges_e": {"Ni36": 1.47}, "moments_muB": {"cell": 0.0, "Ni36": 1.75, "sizes on the other Ni": "1.72 to 1.75"}, "gap_eV": {"r²SCAN+rVV10": 1.68, "HSE06-D3(BJ)": 4.32}, "band_edges_from_the_vacuum_eV": {"r²SCAN+rVV10": {"highest_filled": -7.09, "lowest_empty": -5.41}, "HSE06-D3(BJ)": {"highest_filled": -8.61, "lowest_empty": -4.3}}, "dipole_e_Å": 0.01, "positions_Å": "Ni36 -0.57 4.46 13.76; F79 -0.59 4.43 11.82; F82 -2.53 4.34 13.92; F89 1.39 4.58 13.86; F92 -1.09 6.36 13.86; F96 -0.04 2.57 13.92"}, {"state": "the surface with 1 C₂H₅ on its Ni atom and 1 F fewer", "formula": "Ni₃₆C₂H₅F₇₁", "other_starts_relaxed_by_dft_lie_higher_by_eV": [0.19, 0.4, 0.85, 0.89], "bonded_neighbours_Å": {"Ni36": "C108 2.00, F96 2.05, F82 2.05, F89 2.05, F92 2.06, F79 2.10"}, "bonds_that_tie_it_to_the_surface_Å": {"Ni36": [2.05, 2.05, 2.05, 2.06, 2.1]}, "ligands'_bonds_to_metal_atoms_Å": ["C₂H₅: C108–Ni36 2.00"], "rise_from_its_starting_place_Å": 0.18, "bader_charges_e": {"Ni36": 1.25, "C108": -0.19, "sum over the ligands": -0.26}, "moments_muB": {"cell": 0.0, "Ni36": 1.54, "sizes on the other Ni": "1.63 to 1.75"}, "gap_eV": {"r²SCAN+rVV10": 0.23, "HSE06-D3(BJ)": 1.6}, "dipole_e_Å": 0.32}, {"state": "the surface with 2 C₂H₅ on its Ni atom and 2 F fewer", "formula": "Ni₃₆C₄H₁₀F₇₀", "other_starts_relaxed_by_dft_lie_higher_by_eV": [0.0, 0.43, 0.6, 0.69, 0.87, 1.05], "bonded_neighbours_Å": {"Ni36": "C107 1.89, C114 1.95, F88 1.96, F94 2.11, F79 2.14"}, "bonds_that_tie_it_to_the_surface_Å": {"Ni36": [1.96, 2.11, 2.14]}, "ligands'_bonds_to_metal_atoms_Å": ["C₂H₅: C107–Ni30 2.09, C107–Ni36 1.89, C108–Ni30 2.19", "C₂H₅: C114–Ni36 1.95"], "rise_from_its_starting_place_Å": 0.31, "bader_charges_e": {"Ni36": 0.93, "C107": -0.31, "C114": -0.11, "sum over the ligands": -0.2}, "moments_muB": {"cell": -2.0, "Ni36": 0.74, "sizes on the other Ni": "1.18 to 1.77"}, "gap_eV": {"r²SCAN+rVV10": 0.51, "HSE06-D3(BJ)": 2.0}, "band_edges_from_the_vacuum_eV": {"r²SCAN+rVV10": {"highest_filled": -5.18, "lowest_empty": -4.68}, "HSE06-D3(BJ)": {"highest_filled": -5.51, "lowest_empty": -3.51}}, "dipole_e_Å": 0.58, "positions_Å": "Ni30 -2.83 6.32 13.76; Ni36 -0.38 4.56 14.07; F79 -0.63 4.50 11.95; F88 1.49 4.60 13.51; F94 -0.05 2.51 13.75; C107 -2.17 4.56 14.68; C108 -2.70 5.50 15.78; H109 -2.26 3.53 15.06; H110 -2.83 4.54 13.73; H111 -2.66 6.60 15.57; H112 -2.04 5.44 16.65; H113 -3.72 5.24 16.08; C114 0.15 4.34 15.94; C115 1.36 3.44 16.08; H116 -0.68 3.93 16.50; H117 0.36 5.37 16.24; H118 1.14 2.40 15.79; H119 1.62 3.35 17.15; H120 2.27 3.85 15.63"}, {"state": "C₂H₆", "formula": "C₂H₆", "bonded_neighbours_Å": {"H1": "C2 1.09"}, "bader_charges_e": {"H1": -0.02, "C2": 0.06}}, {"state": "HF", "formula": "HF", "bonded_neighbours_Å": {"H1": "F2 0.92"}, "bader_charges_e": {"H1": 0.72, "F2": -0.72}}, {"state": "the surface without its Ni atom and 2 F", "formula": "Ni₃₅F₇₀", "other_starts_relaxed_by_dft_lie_higher_by_eV": [0.14, 0.14, 0.57], "bonded_neighbours_Å": {"F78": "Ni16 1.91, Ni18 1.91", "F91": "Ni27 1.89, Ni30 1.90", "F88": "Ni25 1.89, Ni35 1.90", "F81": "Ni21 1.89, Ni30 1.90", "F95": "Ni19 1.89, Ni35 1.90", "Ni27": "F91 1.89, F98 1.91, F92 1.96, F89 2.01, F90 2.06", "Ni25": "F88 1.89, F97 1.91, F86 1.96, F89 2.01, F87 2.06", "Ni21": "F81 1.89, F96 1.91, F83 1.96, F80 2.01, F82 2.06"}, "moments_muB": {"cell": -2.0, "sizes on the other Ni": "1.72 to 1.76"}, "gap_eV": {"r²SCAN+rVV10": 1.38, "HSE06-D3(BJ)": 4.0}, "dipole_e_Å": 0.45, "positions_Å": "Ni21 -3.81 2.78 13.78; Ni25 2.66 6.13 13.78; Ni27 -0.04 8.06 13.78; F78 -0.59 4.43 11.79; F81 -2.70 4.29 13.97; F88 1.55 4.61 13.94; F91 -1.11 6.51 13.94; F95 -0.04 2.39 13.97"}, {"state": "Ni(C₂H₅)₂", "formula": "NiC₄H₁₀", "other_starts_relaxed_by_dft_lie_higher_by_eV": [0.85], "bonded_neighbours_Å": {"Ni1": "H6 1.63, H15 1.63, C2 1.86, C9 1.86, C3 2.06, C10 2.06"}, "bader_charges_e": {"Ni1": 0.46, "C2": -0.15, "C9": -0.15}, "homo_lumo_gap_eV": {"r²SCAN+rVV10": 3.61, "HSE06-D3(BJ)": 4.91}, "positions_Å": "Ni1 8.90 7.73 8.33; C2 10.03 8.16 9.74; C3 10.73 7.07 8.99; H4 9.67 7.91 10.73; H5 10.48 9.14 9.70; H6 10.12 6.68 8.04; H7 10.86 6.14 9.54; H8 11.67 7.36 8.51; C9 7.39 8.81 8.43; C10 7.18 7.95 7.23; H11 7.56 9.87 8.25; H12 6.74 8.63 9.28; H13 7.16 8.48 6.27; H14 6.34 7.25 7.29; H15 8.08 7.18 7.03"}, {"state": "NiF₂", "formula": "NiF₂", "bonded_neighbours_Å": {"Ni1": "F3 1.70, F2 1.70"}, "bader_charges_e": {"Ni1": 1.26, "F3": -0.63}, "moments_muB": {"molecule": 2.0, "Ni1": 1.64, "F2": 0.18, "F3": 0.18}}, {"state": "the surface without its Ni atom and 2 F, with its other metal atoms free to change sites", "formula": "Ni₃₅F₇₀", "other_starts_relaxed_by_dft_lie_higher_by_eV": [0.0], "bonded_neighbours_Å": {"Ni27": "F91 1.92, F78 1.94, F81 1.98, F99 1.99, F97 2.00", "F78": "Ni27 1.94, Ni16 2.00, Ni18 2.00", "F91": "Ni27 1.92, Ni30 1.92", "F81": "Ni30 1.97, Ni27 1.98, Ni21 2.00", "Ni35": "F74 1.94, F85 1.96, F99 1.96, F93 1.99, F97 1.99", "Ni19": "F95 1.92, F98 1.96, F80 2.02, F94 2.04, F64 2.05, F99 2.05", "Ni25": "F89 1.89, F88 1.92, F86 1.97, F87 2.02, F97 2.03", "F88": "Ni25 1.92, Ni23 1.96"}, "moments_muB": {"cell": -2.0, "sizes on the other Ni": "1.72 to 1.77"}, "gap_eV": {"r²SCAN+rVV10": 1.51, "HSE06-D3(BJ)": 4.19}, "dipole_e_Å": 0.5}, {"state": "Zn(C₂H₅)₂", "formula": "ZnC₄H₁₀", "bonded_neighbours_Å": {"Zn1": "C2 1.93, C9 1.93"}, "bader_charges_e": {"Zn1": 0.78, "C9": -0.31}}, {"state": "ZnF(C₂H₅)", "formula": "ZnC₂H₅F", "bonded_neighbours_Å": {"Zn1": "F2 1.74, C3 1.90"}, "bader_charges_e": {"Zn1": 0.99, "F2": -0.72, "C3": -0.27}}]}, "notes_on_the_results": {"doubts": ["In the surface with 2 C₂H₅ on its Ni atom and 2 F fewer, the moment of Ni30 (now 1.2 μB) has changed size, so electrons have moved or paired, which the equation doesn't show."]}, "run_times": ["r²SCAN+rVV10 relaxation in our DFT code, with the learned potential PET-MAD choosing the steps, 22 runs (105 to 120 atoms): 235 to 1,584 s each on 16 vCPUs (AMD EPYC, AMD EPYC 9755, Intel Xeon).", "r²SCAN+rVV10 single point in our DFT code, with a search for lower electronic states, 22 runs (105 to 120 atoms): 150 to 755 s each on 16 vCPUs (AMD EPYC, AMD EPYC 9755, Intel Xeon).", "search for low forms with the learned potential PET-MAD and D3(BJ), 10 runs (105 to 120 atoms): 1,168 to 3,505 s each on 16 vCPUs (AMD EPYC, Intel Xeon).", "rev-vdW-DF2 single point in our DFT code, with a search for lower electronic states, 5 runs (105 to 120 atoms): 124 to 252 s each on 16 vCPUs (AMD EPYC, AMD EPYC 9755, Intel Xeon).", "RPBE single point in our DFT code, with a search for lower electronic states, 5 runs (105 to 120 atoms): 66 to 189 s each on 16 vCPUs (AMD EPYC 9755, AMD EPYC 9R45, Intel Xeon, Intel Xeon 6975P-C).", "HSE06-D3(BJ) single point in our DFT code, with a search for lower electronic states, 2 runs (105 to 108 atoms): 355 to 1,352 s each on 16 vCPUs (AMD EPYC, Intel Xeon).", "ωB97M-V single point in our DFT code, with a search for lower electronic states, 2 runs (105 to 108 atoms): 1,122 to 6,798 s each on 16 vCPUs (AMD EPYC, Intel Xeon).", "anneals by molecular dynamics, and relaxations with a learned potential, and not DFT, 4 runs (105 to 120 atoms): 107 to 129 s each on one shared H100.", "HSE06-D3(BJ) single point in our DFT code, with a search for lower electronic states, 3 runs (105 to 120 atoms): 24 to 29 s each on one H100.", "search for a molecule's low forms with the learned potential OrbMol-v2, 6 runs (2 to 15 atoms): 11 to 126 s each on 8 vCPUs (AMD EPYC, Intel Xeon).", "r²SCAN+rVV10 relaxation of a molecule in our DFT code, with the learned potential OrbMol-v2 choosing the steps, 7 runs (2 to 15 atoms): 12 to 533 s each on 16 vCPUs (AMD EPYC, Intel Xeon).", "r²SCAN+rVV10 single point of a molecule in our DFT code, with a search for lower electronic states, 6 runs (2 to 15 atoms): 32 to 128 s each on 8 vCPUs (AMD EPYC, AMD EPYC 9755).", "rev-vdW-DF2 single point of a molecule in our DFT code, with a search for lower electronic states, 6 runs (2 to 15 atoms): 18 to 89 s each on 8 vCPUs (AMD EPYC, AMD EPYC 9755).", "RPBE single point of a molecule in our DFT code, with a search for lower electronic states, 6 runs (2 to 15 atoms): 9 to 37 s each on 8 vCPUs (AMD EPYC, AMD EPYC 9755).", "HSE06-D3(BJ) single point of a molecule in our DFT code, with a search for lower electronic states, 2 runs (2 to 8 atoms): 19 to 24 s each on 8 vCPUs (AMD EPYC).", "ωB97M-V single point of a molecule in our DFT code, with a search for lower electronic states, 2 runs (2 to 8 atoms): 65 to 66 s each on 8 vCPUs (AMD EPYC).", "ωB97M-V single point in our DFT code, with a search for lower electronic states (105 atoms): 47 s on one H100.", "r²SCAN+rVV10 single point of a molecule in our DFT code, with a search for lower electronic states (15 atoms): 152 s on 16 vCPUs (Intel Xeon).", "HSE06-D3(BJ) single point of a molecule in our DFT code, with a search for lower electronic states (15 atoms): 174 s on 16 vCPUs (Intel Xeon).", "ωB97M-V single point of a molecule in our DFT code, with a search for lower electronic states (15 atoms): 815 s on 16 vCPUs (AMD EPYC 9755).", "HSE06-D3(BJ) single point of a molecule in our DFT code, with a search for lower electronic states, 3 runs (3 to 15 atoms): 10 to 16 s each on one H200.", "ωB97M-V single point of a molecule in our DFT code, with a search for lower electronic states, 3 runs (3 to 15 atoms): 15 to 20 s each on one H200.", "r²SCAN+rVV10 single point of the bulk crystal in our DFT code, with a search for lower electronic states (6 atoms): 13 s on 16 vCPUs (Intel Xeon).", "rev-vdW-DF2 single point of the bulk crystal in our DFT code, with a search for lower electronic states (6 atoms): 5 s on 16 vCPUs (AMD EPYC).", "RPBE single point of the bulk crystal in our DFT code, with a search for lower electronic states (6 atoms): 11 s on 16 vCPUs (AMD EPYC).", "HSE06-D3(BJ) single point of the bulk crystal in our DFT code, with a search for lower electronic states (6 atoms): 12 s on one H100.", "ωB97M-V single point of the bulk crystal in our DFT code, with a search for lower electronic states (6 atoms): 13 s on one H100."]}